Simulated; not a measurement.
{"formula": "KLiTcBr6", "space_group": "P-31c", "property": "electric field gradients and quadrupole couplings", "method": {"name": "r²SCAN+rVV10", "program": "dft", "known_error": "In our tests on 74 crystals, none a known magnet or with a U, 83 quadrupole couplings lay typically 10% from the measured ones, but small ones can be far off, and in four salts with nearly degenerate d orbitals Fe's Mössbauer splittings were mostly 1.6 to 3 times too large."}, "notes": ["The gradients are for atoms at rest. Vzz is the tensor's principal value of largest size. A coupling is the size of eQVzz/h, for the isotope's tabulated quadrupole moment Q (Stone, IAEA, INDC(NDS)-0833, 2021).", "The gradients are those of the magnetic state, whose order, uneven filling of the orbitals or slight distortion can give a site a gradient or an asymmetry that the structure's symmetry forbids. Where it makes a site's atoms differ, the largest is given. An NQR line leaves out the hyperfine field of that order, which would split it.", "The remaining notes are on the crystal's structure and ground state.", "Without a U, the gap in r²SCAN+rVV10 of a compound with moments on an open d shell can be several times too narrow.", "r²SCAN+rVV10 can choose the wrong magnetic order, or give one to a crystal that really has none."], "structure": {"cell": {"a": 6.772, "c": 13.912}, "sites": [["K", "2b", 0, 0, 0], ["Li", "2c", "1/3", "2/3", 0.25], ["Tc", "2d", "2/3", "1/3", 0.25], ["Br", "12i", 0.0187, 0.3768, 0.6447]], "relaxed_in": "r²SCAN+rVV10", "starting_structure": "a calculated one from the Alexandria database"}, "values": {"sites": {"K": {"Vzz_1e21_V_per_m2": -0.86, "asymmetry": 0.0, "isotope": "39K", "quadrupole_coupling_size_MHz": 1.26, "highest_NQR_line_MHz": 0.629}, "Li": {"Vzz_1e21_V_per_m2": 0.011, "asymmetry": 0.02, "isotope": "7Li", "quadrupole_coupling_size_MHz": 0.011, "highest_NQR_line_MHz": 0.005}, "Tc": {"Vzz_1e21_V_per_m2": -0.081, "asymmetry": 0.17, "isotope": "99Tc", "quadrupole_coupling_size_MHz": 0.254, "highest_NQR_line_MHz": 0.042}, "Br": {"Vzz_1e21_V_per_m2": 32.9, "asymmetry": 0.13, "Vzz_axis": "towards a neighbouring Tc", "isotope": "79Br", "quadrupole_coupling_size_MHz": 246, "highest_NQR_line_MHz": 123}}}, "ground_state": {"method": "r²SCAN+rVV10", "program": "dft", "energy_above_hull_meV_per_atom": 52, "magnetic_order": "antiferromagnetic"}, "notes_on_the_results": {"notes": ["Among the atoms of Br, Vzz lies along 6 different directions.", "By Löwdin's projections, Br's p orbital along the axis of Vzz holds 1.62 electrons, and the two across it 1.92 each on average. These counts move charge from anions to cations, so they compare only between sites with like neighbours, and to about 0.03 electron. In our tests such counts followed large changes of a gradient, but not always those of about 10%."]}, "run_times": {"this_property": ["r²SCAN+rVV10 single point with electric field gradients (36 atoms, 54 k-points, spin-polarised): 1.9 min on 16 vCPUs (Intel Xeon).", "r²SCAN+rVV10 single point (36 atoms, 54 k-points, spin-polarised): 2.6 min on 16 vCPUs (Intel Xeon).", "Together these used 71 vCPU-minutes."]}}